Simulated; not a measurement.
{"formula": "Sr2Al6O11", "space_group": "Pnnm", "property": "surface energy and band edges", "of": {"face": "(0 1 0)", "terminations": ["SrO2, with Sr at 0.34 Å beneath it as cut", "O, with Al2O2 at 0.25 Å beneath it as cut"]}, "method": {"name": "r²SCAN on a slab, with HSE06 for the band edges that are marked so", "program": "dft", "known_error": "In our tests on ten faces, ionisation energies were on average 0.4 eV off in HSE06 and 0.8 in r²SCAN, and up to 1.1 and 1.7 too low (MgO), and seven faces' affinities 0.3 and 0.4 eV off on average, and up to 0.9 and 1.2; the surface energy is untested."}, "notes": ["Those differ slightly, which adds to the error of any difference between the runs, and can by itself fail a check.", "The band edges are the crystal's own, and leave out the face's states in the gap, which either side may hold.", "The cut breaks 17.1 Sr–O (2.59 to 3.12 Å) and 4.9 Al–O (1.74 Å) bonds per nm², for the two new faces together.", "The slab's two sides differ, so its energy and stress are their means, and any pair of numbers is in the order of the terminations.", "The slab is bare and stoichiometric. A learned potential (PET-OMat) chose its cut and starting positions, from which r²SCAN relaxed it, with its middle held. A reconstruction may have been missed.", "The remaining notes are on the crystal's structure and ground state.", "The gap in r²SCAN is typically 20 to 30% too narrow, by our tests."], "caution": "Some of these results are doubtful; see the notes after them.", "values": {"mean_surface_energy_J_per_m2": 1.61, "ionisation_energy_eV": [4.76, 6.64], "electron_affinity_eV": [-0.18, 1.71], "ionisation_energy_hse06_eV": [5.49, 7.4], "electron_affinity_hse06_eV": [-0.45, 1.47], "filled_surface_states_above_valence_top_eV": 0.16, "empty_surface_states_below_conduction_bottom_eV": 1.08, "mean_tensile_surface_stress_averaged_over_directions_N_per_m": 0.0, "outer_atoms_move_out_from_slab_middle_A": [{"Sr": -0.06, "O": -0.01}, {"O": -0.29}]}, "structure": {"cell": {"a": 4.883, "b": 21.936, "c": 8.404}, "sites": [["Sr", "4g", 0.0392, 0.1545, 0], ["Sr", "4g", 0.3818, 0.6386, 0], ["Al", "2a", 0, 0, 0], ["Al", "2c", 0, 0.5, 0], ["Al", "4e", 0, 0, 0.3331], ["Al", "8h", 0.0085, 0.4256, 0.321], ["Al", "8h", 0.1191, 0.286, 0.2054], ["O", "4g", 0.062, 0.2966, 0], ["O", "4g", 0.3294, 0.4551, 0], ["O", "4g", 0.3267, 0.0558, 0], ["O", "8h", 0.0033, 0.6537, 0.3187], ["O", "8h", 0.0246, 0.7843, 0.2629], ["O", "8h", 0.1504, 0.9513, 0.163], ["O", "8h", 0.1773, 0.5482, 0.1583]], "relaxed_in": "r²SCAN", "starting_structure": "a measured one from the Crystallography Open Database", "slab": {"atoms": 152, "thickness_A": 43.9, "surface_cell": {"a": 4.88, "b": 8.4, "gamma": 90.0}}}, "ground_state": {"method": "r²SCAN", "program": "dft", "energy_above_hull_meV_per_atom": 0, "magnetic_order": "none"}, "notes_on_the_results": {"notes": ["The lowest of the face's empty states lies only 0.90 eV under the lower of the two vacuum levels. If it's on that side, it may reach well outside the face.", "Another cut of this face gives 1.62 J/m², as the mean of its two sides."]}, "run_times": {"this_property": ["The learned potential PET-OMat, first guess at the structure, which DFT may not use (76 atoms): 16 s on 4 vCPUs (AMD EPYC).", "The learned potential PET-OMat, screening and relaxations of candidate slabs, 8 runs: from 8 s (at most 128 atoms) to 13 min (at most 200 atoms, 4 faces) on 16 vCPUs, summing to 33 min.", "r²SCAN single point, 26 runs: from 14 s (76 atoms, 20 k-points) to 12 min (228 atoms, 24 k-points, cell with vacuum) on 16 vCPUs, summing to 71 min.", "r²SCAN relaxation in a fixed cell, 6 runs (cell with vacuum): from 40 s (76 atoms, 8 k-points, 6 steps) to 2.5 min (152 atoms, 8 k-points, 9 steps) on 16 vCPUs (AMD EPYC), summing to 10 min.", "r²SCAN single point with band energies, 5 runs: from 11 s (76 atoms, 8 k-points, bands at 1 k-point) to 4.8 min (152 atoms, 15 k-points, bands at 22 k-points, cell with vacuum) on 16 vCPUs (AMD EPYC), summing to 13 min.", "HSE06 single point (76 atoms, 8 k-points): 33 s on 32 vCPUs (AMD EPYC).", "HSE06 single point, 2 runs (76 atoms, 6 k-points, cell with vacuum): 9.7 to 10 min each on 16 vCPUs (AMD EPYC).", "HSE06 single point (152 atoms, 3 k-points, cell with vacuum): 95 min on 32 vCPUs (Intel Xeon).", "Together these used 90 vCPU-hours.", "These runs were for 6 cuts of its faces together."]}}